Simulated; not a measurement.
{"formula": "La2MgPt3Si4", "space_group": "P-4m2", "property": "Bader charges", "method": {"name": "r²SCAN, with Bader's analysis of the density", "program": "our DFT code", "known_error": "In our tests on over 100 crystals, our DFT code's and VASP's mean charges of an element differed by 0.01 e in the median, and by about 0.3 e at most, in perchlorates, where our DFT code's match a calculation with all the electrons."}, "notes": ["Sites are numbered by element in the order of the structure's list, and are given only where an element's atoms differ by 0.05 e or more.", "A Bader charge is not an oxidation state: in a salt it's usually smaller, and in an alloy it also counts how the atoms share the space.", "Our own script averages the atoms' charges, and gives any maximum of the density on a bond between two like atoms of a non-metal or metalloid to those atoms.", "Electrons between the atoms, as in an electride, count as an atom's unless the density has a maximum there.", "The values leave out spin–orbit coupling."], "structure": {"cell": {"a": 4.277, "c": 10.295}, "sites": [["La", "2g", 0, 0.5, 0.2592], ["Mg", "1a", 0, 0, 0], ["Pt", "1b", 0.5, 0.5, 0], ["Pt", "2g", 0, 0.5, 0.6145], ["Si", "1c", 0.5, 0.5, 0.5], ["Si", "1d", 0, 0, 0.5], ["Si", "2g", 0, 0.5, 0.8544]], "relaxed_in": "r²SCAN", "starting_structure": "a calculated one from the Alexandria database"}, "values": {"mean_charges_e": {"La": 1.59, "Mg": 1.57, "Pt": -1.83, "Si": 0.18}, "charges_of_unlike_sites_e": {"Pt1": -1.56, "Pt2": -1.96, "Si1": 0.9, "Si2": 0.92, "Si3": -0.55}, "mean_basin_volumes_Å3": {"La": 20.7, "Mg": 5.8, "Pt": 25.2, "Si": 16.3}}, "ground_state": {"method": "r²SCAN", "program": "our DFT code", "energy_above_hull_meV_per_atom": 1, "magnetic_order": "none"}, "run_times": {"this_property": ["Our DFT code, r²SCAN single point with Bader charges (10 atoms, 486 k-points): 31 s on 4 vCPUs (AMD EPYC)."]}}